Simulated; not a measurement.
{"series": "The Au–Zr system: Hall coefficients", "what_changes": "the structure, and the share of Zr where the formulas differ", "about": "These values are gathered from the members' own records, and the series may have further members that aren't given here. A pair of members is compared in the methods that have both. The methods disagree on it if two put it in opposite orders, each by more than any stated margin, and it's otherwise too close to tell if one is within that margin. Signs are counted likewise. A percentage is null where the mean size is within the margin. Agreement between methods doesn't show that they're right.", "quantities": [{"quantity": "the mean weak-field Hall coefficient at 295 K, for equal mean free paths, in 1e-10 m³/C", "methods_and_checks": ["Plane-wave PAW DFT, on perfect crystals at zero pressure, some of which may really be disordered, or stable only at another pressure or temperature. The main method is r²SCAN. Every method takes the main one's 0 K lattice. The transport is semiclassical, and the scattering isn't calculated: all states are assumed to have equal paths. The mean is a third of the Hall tensor's trace, and is negative for electrons. Our Hall coefficients missed their lab check, which was fixed beforehand for equal paths. In 15 nonmagnetic compounds at room temperature, two of them silicides and none an aluminide, the main method's differed from the measured ones by a median 59%, with one sign wrong, and 5 of 14 elements' signs were wrong too. For equal times the compounds' differed by 57%, with no sign wrong. With the phonons' own scattering they differed by 39%, with no sign wrong, in the 14 that gave a value. Most of the measurements are of films or were read off figures, and three doubtful ones were left out. Other studies of three of our worst misses, which we looked for only afterwards, differ from those used by up to tenfold and lie nearer to ours, so these figures may overstate our errors up to twofold."], "members": [{"member": "ZrAu4 (Pnma)", "note": "In r²SCAN with spin–orbit coupling the Hall tensor's terms change sharply with energy, which our row of energies may not resolve, so at 295 K it may be 10% off or more.", "r²SCAN": -1.92, "PBEsol": -1.96, "LAK": -1.67, "HSE06": -1.48, "r²SCAN with spin–orbit coupling": -2.07}, {"member": "ZrAu3 (Pmmn)", "note": "In HSE06 the program warned of a possible lower state, with a gap or unpaired spins, though true metals can get that warning too. None was searched for. The mean Hall coefficient's sign depends on the scattering: r²SCAN's for equal paths is the opposite of that for equal times and the phonons' own scattering in r²SCAN, and so may be wrong. In r²SCAN its bands' parts of the mean Hall coefficient for equal paths nearly cancel, so unequal scattering could change even its sign. In r²SCAN its ρλ differs 2.1-fold between directions, so a polycrystal's Hall coefficient can lie far from this mean.", "r²SCAN": 0.141, "PBEsol": 0.101, "LAK": 0.044, "HSE06": 0.276, "r²SCAN with spin–orbit coupling": 0.242}, {"member": "Zr2Au (I4/mmm)", "note": "Its lattice has imaginary harmonic phonons at 295 K in r²SCAN, PBEsol and RPBE, of up to 3.8i meV. Whether the real crystal keeps this structure wasn't calculated.", "r²SCAN": 3.59, "PBEsol": 0.713, "LAK": 4.8, "HSE06": 5.48, "r²SCAN with spin–orbit coupling": 3.94}, {"member": "Zr3Au (Pm-3n)", "note": "In HSE06 the program warned of a possible lower state, with a gap or unpaired spins, though true metals can get that warning too. None was searched for. The mean Hall coefficient's sign depends on the scattering: r²SCAN's for equal paths is the opposite of that for equal times and the phonons' own scattering in r²SCAN, and so may be wrong. In r²SCAN its bands' parts of the mean Hall coefficient for equal paths nearly cancel, so unequal scattering could change even its sign. In LAK, HSE06 and r²SCAN with spin–orbit coupling the Hall tensor's terms change sharply with energy, which our row of energies may not resolve, so at 295 K it may be 10% off or more.", "r²SCAN": 0.302, "PBEsol": 0.693, "LAK": -0.221, "HSE06": 0.891, "r²SCAN with spin–orbit coupling": 0.267}], "agreement": {"margin": 0.05, "all methods": {"on_each_member's_sign": {"agree": 2, "disagree": 1, "too_close_to_tell": 1}, "on_each_pair's_order": {"agree": 4, "disagree": 1, "too_close_to_tell": 1}}, "PBEsol against r²SCAN": {"on_each_member's_sign": {"agree": 4, "disagree": 0}, "on_each_pair's_order": {"agree": 5, "disagree": 0, "too_close_to_tell": 1}, "mean_difference": -0.641, "mean_absolute_difference_as_percent_of_the_mean_size": 56.2, "mean_absolute_difference_in_changes_between_members_as_percent_of_their_mean_size": 58.7}, "LAK against r²SCAN": {"on_each_member's_sign": {"agree": 2, "disagree": 1, "too_close_to_tell": 1}, "on_each_pair's_order": {"agree": 5, "disagree": 1}, "mean_difference": 0.21, "mean_absolute_difference_as_percent_of_the_mean_size": 34.9, "mean_absolute_difference_in_changes_between_members_as_percent_of_their_mean_size": 33.2}, "HSE06 against r²SCAN": {"on_each_member's_sign": {"agree": 4, "disagree": 0}, "on_each_pair's_order": {"agree": 6, "disagree": 0}, "mean_difference": 0.764, "mean_absolute_difference_as_percent_of_the_mean_size": 51.3, "mean_absolute_difference_in_changes_between_members_as_percent_of_their_mean_size": 32.4}, "r²SCAN with spin–orbit coupling against r²SCAN": {"on_each_member's_sign": {"agree": 4, "disagree": 0}, "on_each_pair's_order": {"agree": 5, "disagree": 0, "too_close_to_tell": 1}, "mean_difference": 0.0665, "mean_absolute_difference_as_percent_of_the_mean_size": 10.7, "mean_absolute_difference_in_changes_between_members_as_percent_of_their_mean_size": 9.8}}}, {"quantity": "the mean weak-field Hall coefficient at 295 K, for equal relaxation times, in 1e-10 m³/C", "methods_and_checks": ["Plane-wave PAW DFT, on perfect crystals at zero pressure, some of which may really be disordered, or stable only at another pressure or temperature. The main method is r²SCAN. Every method takes the main one's 0 K lattice. The transport is semiclassical, and the scattering isn't calculated: all states are assumed to have equal times. The mean is a third of the Hall tensor's trace, and is negative for electrons. Our Hall coefficients missed their lab check, which was fixed beforehand for equal paths. In 15 nonmagnetic compounds at room temperature, two of them silicides and none an aluminide, the main method's differed from the measured ones by a median 59%, with one sign wrong, and 5 of 14 elements' signs were wrong too. For equal times the compounds' differed by 57%, with no sign wrong. With the phonons' own scattering they differed by 39%, with no sign wrong, in the 14 that gave a value. Most of the measurements are of films or were read off figures, and three doubtful ones were left out. Other studies of three of our worst misses, which we looked for only afterwards, differ from those used by up to tenfold and lie nearer to ours, so these figures may overstate our errors up to twofold."], "members": [{"member": "ZrAu4 (Pnma)", "note": "In r²SCAN with spin–orbit coupling the Hall tensor's terms change sharply with energy, which our row of energies may not resolve, so at 295 K it may be 10% off or more.", "r²SCAN": -6.32, "PBEsol": -6.29, "LAK": -6.06, "HSE06": -6.49, "r²SCAN with spin–orbit coupling": -7.16}, {"member": "ZrAu3 (Pmmn)", "note": "In HSE06 the program warned of a possible lower state, with a gap or unpaired spins, though true metals can get that warning too. None was searched for. The mean Hall coefficient's sign depends on the scattering: r²SCAN's for equal paths is the opposite of that for equal times and the phonons' own scattering in r²SCAN, and so may be wrong. In r²SCAN its bands' parts of the mean Hall coefficient for equal paths nearly cancel, so unequal scattering could change even its sign. In r²SCAN its ρλ differs 2.1-fold between directions, so a polycrystal's Hall coefficient can lie far from this mean.", "r²SCAN": -1.87, "PBEsol": -2.05, "LAK": -1.76, "HSE06": -1.89, "r²SCAN with spin–orbit coupling": -1.73}, {"member": "Zr2Au (I4/mmm)", "note": "Its lattice has imaginary harmonic phonons at 295 K in r²SCAN, PBEsol and RPBE, of up to 3.8i meV. Whether the real crystal keeps this structure wasn't calculated.", "r²SCAN": 5.38, "PBEsol": 4.54, "LAK": 5.58, "HSE06": 6.12, "r²SCAN with spin–orbit coupling": 4.43}, {"member": "Zr3Au (Pm-3n)", "note": "In HSE06 the program warned of a possible lower state, with a gap or unpaired spins, though true metals can get that warning too. None was searched for. The mean Hall coefficient's sign depends on the scattering: r²SCAN's for equal paths is the opposite of that for equal times and the phonons' own scattering in r²SCAN, and so may be wrong. In r²SCAN its bands' parts of the mean Hall coefficient for equal paths nearly cancel, so unequal scattering could change even its sign. In LAK, HSE06 and r²SCAN with spin–orbit coupling the Hall tensor's terms change sharply with energy, which our row of energies may not resolve, so at 295 K it may be 10% off or more.", "r²SCAN": -1.2, "PBEsol": -0.258, "LAK": -1.65, "HSE06": -1.28, "r²SCAN with spin–orbit coupling": -1.1}], "agreement": {"margin": 0.05, "all methods": {"on_each_member's_sign": {"agree": 4, "disagree": 0}, "on_each_pair's_order": {"agree": 6, "disagree": 0}}, "PBEsol against r²SCAN": {"on_each_member's_sign": {"agree": 4, "disagree": 0}, "on_each_pair's_order": {"agree": 6, "disagree": 0}, "mean_difference": -0.012, "mean_absolute_difference_as_percent_of_the_mean_size": 13.5, "mean_absolute_difference_in_changes_between_members_as_percent_of_their_mean_size": 15.5}, "LAK against r²SCAN": {"on_each_member's_sign": {"agree": 4, "disagree": 0}, "on_each_pair's_order": {"agree": 6, "disagree": 0}, "mean_difference": 0.03, "mean_absolute_difference_as_percent_of_the_mean_size": 6.9, "mean_absolute_difference_in_changes_between_members_as_percent_of_their_mean_size": 6.2}, "HSE06 against r²SCAN": {"on_each_member's_sign": {"agree": 4, "disagree": 0}, "on_each_pair's_order": {"agree": 6, "disagree": 0}, "mean_difference": 0.118, "mean_absolute_difference_as_percent_of_the_mean_size": 6.8, "mean_absolute_difference_in_changes_between_members_as_percent_of_their_mean_size": 7.8}, "r²SCAN with spin–orbit coupling against r²SCAN": {"on_each_member's_sign": {"agree": 4, "disagree": 0}, "on_each_pair's_order": {"agree": 6, "disagree": 0}, "mean_difference": -0.388, "mean_absolute_difference_as_percent_of_the_mean_size": 13.7, "mean_absolute_difference_in_changes_between_members_as_percent_of_their_mean_size": 11.8}}}, {"quantity": "the transverse magnetoresistance at 295 K, in 10 T and for a path of 10 nm, in %", "methods_and_checks": ["Plane-wave PAW DFT, on perfect crystals at zero pressure, some of which may really be disordered, or stable only at another pressure or temperature. The main method is r²SCAN. Every method takes the main one's 0 K lattice. The transport is semiclassical, and the scattering isn't calculated: all states are assumed to have equal paths. It's a mean over three axes at right angles, and has no lab check."], "members": [{"member": "ZrAu4 (Pnma)", "r²SCAN": 2.0, "PBEsol": 2.2, "LAK": 2.0, "HSE06": 2.1, "r²SCAN with spin–orbit coupling": 2.6}, {"member": "ZrAu3 (Pmmn)", "note": "In HSE06 the program warned of a possible lower state, with a gap or unpaired spins, though true metals can get that warning too. None was searched for.", "r²SCAN": 1.9, "PBEsol": 1.9, "LAK": 2.1, "HSE06": 1.8, "r²SCAN with spin–orbit coupling": 1.9}, {"member": "Zr2Au (I4/mmm)", "note": "Its lattice has imaginary harmonic phonons at 295 K in r²SCAN, PBEsol and RPBE, of up to 3.8i meV. Whether the real crystal keeps this structure wasn't calculated.", "r²SCAN": 1.1, "PBEsol": 1.1, "LAK": 0.98, "HSE06": 1.0, "r²SCAN with spin–orbit coupling": 0.93}, {"member": "Zr3Au (Pm-3n)", "note": "In HSE06 the program warned of a possible lower state, with a gap or unpaired spins, though true metals can get that warning too. None was searched for.", "r²SCAN": 1.9, "PBEsol": 2.1, "LAK": 1.8, "HSE06": 2.1, "r²SCAN with spin–orbit coupling": 1.5}], "agreement": {"margin": 0.01, "all methods": {"on_each_member's_sign": {"agree": 4, "disagree": 0}, "on_each_pair's_order": {"agree": 3, "disagree": 2, "too_close_to_tell": 1}}, "PBEsol against r²SCAN": {"on_each_member's_sign": {"agree": 4, "disagree": 0}, "on_each_pair's_order": {"agree": 5, "disagree": 0, "too_close_to_tell": 1}, "mean_difference": 0.1, "mean_absolute_difference_as_percent_of_the_mean_size": 5.8, "mean_absolute_difference_in_changes_between_members_as_percent_of_their_mean_size": 29.6}, "LAK against r²SCAN": {"on_each_member's_sign": {"agree": 4, "disagree": 0}, "on_each_pair's_order": {"agree": 4, "disagree": 1, "too_close_to_tell": 1}, "mean_difference": -0.005, "mean_absolute_difference_as_percent_of_the_mean_size": 6.1, "mean_absolute_difference_in_changes_between_members_as_percent_of_their_mean_size": 39.3}, "HSE06 against r²SCAN": {"on_each_member's_sign": {"agree": 4, "disagree": 0}, "on_each_pair's_order": {"agree": 4, "disagree": 0, "too_close_to_tell": 2}, "mean_difference": 0.025, "mean_absolute_difference_as_percent_of_the_mean_size": 7.2, "mean_absolute_difference_in_changes_between_members_as_percent_of_their_mean_size": 40.7}, "r²SCAN with spin–orbit coupling against r²SCAN": {"on_each_member's_sign": {"agree": 4, "disagree": 0}, "on_each_pair's_order": {"agree": 5, "disagree": 0, "too_close_to_tell": 1}, "mean_difference": 0.0075, "mean_absolute_difference_as_percent_of_the_mean_size": 17.0, "mean_absolute_difference_in_changes_between_members_as_percent_of_their_mean_size": 117.4}}}, {"quantity": "the mean weak-field Hall coefficient at 295 K, for the phonons' own scattering, in 1e-10 m³/C", "methods_and_checks": ["Plane-wave PAW DFT, on perfect crystals at zero pressure, some of which may really be disordered, or stable only at another pressure or temperature. The main method is r²SCAN. The linearised Boltzmann equation was solved at 295 K, at each functional's own 0 K lattice and without spin–orbit coupling, with harmonic phonons and their couplings from density-functional perturbation theory. It leaves out thermal expansion, anharmonicity, defects and all other scattering. The mean is a third of the Hall tensor's trace, and is negative for electrons. Our Hall coefficients missed their lab check, which was fixed beforehand for equal paths. In 15 nonmagnetic compounds at room temperature, two of them silicides and none an aluminide, the main method's differed from the measured ones by a median 59%, with one sign wrong, and 5 of 14 elements' signs were wrong too. For equal times the compounds' differed by 57%, with no sign wrong. With the phonons' own scattering they differed by 39%, with no sign wrong, in the 14 that gave a value. Most of the measurements are of films or were read off figures, and three doubtful ones were left out. Other studies of three of our worst misses, which we looked for only afterwards, differ from those used by up to tenfold and lie nearer to ours, so these figures may overstate our errors up to twofold."], "members": [{"member": "ZrAu3 (Pmmn)", "note": "In HSE06 the program warned of a possible lower state, with a gap or unpaired spins, though true metals can get that warning too. None was searched for. In r²SCAN its ρλ differs 2.1-fold between directions, so a polycrystal's Hall coefficient can lie far from this mean.", "r²SCAN": -1.64}, {"member": "Zr2Au (I4/mmm)", "note": "Its lattice has imaginary harmonic phonons at 295 K in r²SCAN, PBEsol and RPBE, of up to 3.8i meV. Whether the real crystal keeps this structure wasn't calculated. There's no value in r²SCAN, PBEsol and RPBE."}, {"member": "Zr3Au (Pm-3n)", "note": "In HSE06 the program warned of a possible lower state, with a gap or unpaired spins, though true metals can get that warning too. None was searched for.", "r²SCAN": -1.7}]}]}